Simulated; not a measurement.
{"formula": "Na2TlPuCl8", "space_group": "P2/m", "property": "magnetic ground state among collinear orders", "method": {"name": "r²SCAN+rVV10", "program": "dft", "known_error": "On compounds of Ce, Yb and the actinides in our tests, it told rightly whether a magnet has a net moment or is an antiferromagnet in 29 of 41, and gave moments to 30 of 43 that have no magnetic order."}, "notes": ["The moments are spins alone, and a site's is that within a sphere whose radius is about 0.4 of its atom's shortest bond.", "The values with spin–orbit coupling rest on a further run, with no atom moved and the spins started along c. All the others leave it out. A small change in an actinide's spin doesn't show that the coupling matters little.", "A partly filled 5f shell has several states in r²SCAN, and a calculation can end in one that is up to 0.1 eV per atom above the lowest, with another gap and another ranking of the magnetic orders.", "The moments on plutonium are the spins alone, without the orbital moment, which opposes the spin and is usually as large or larger. The real moments on plutonium, and their order, may be quite different, or they may vanish. With five 5f electrons plutonium's real moment is about 1 μB at most, and with six it is zero, so a larger spin here doesn't mean a larger real moment.", "r²SCAN puts the filled 5f levels of plutonium too high and the empty ones too low, so the real gap may be much wider than r²SCAN's, as it was by 1.5 to 2 eV in our tests of three dioxides.", "With spin–orbit coupling a gap in r²SCAN+rVV10 is usually too narrow, so it needn't be nearer the real one than the gap without."], "caution": "Some of these results are doubtful; see the notes after them.", "values": {"magnetic_order": "antiferromagnetic", "kind_of_order_is_decided_in_this_method": false, "net_moment_μB_per_formula_unit": 0.0, "site_moments_μB": {"Pu": [4.67, -4.67]}, "with_spin_orbit": {"sizes_of_spin_moments_μB": {"Pu": 4.47}}, "without_it_on_the_same_k_points": {"sizes_of_spin_moments_μB": {"Pu": 4.67}}, "list_of_orders": [{"order": "the ground state's order (spins opposed in all of the Pu–Pu pairs at 6.16 Å, none at 6.33 Å and all at 8.29 Å)", "energy_meV_per_magnetic_atom": -0.5}, {"order": "spins opposed in none of the Pu–Pu pairs at 6.16 Å, all at 6.33 Å and all at 8.29 Å", "energy_meV_per_magnetic_atom": -0.4}, {"order": "spins opposed in none of the Pu–Pu pairs at 6.16 Å, none at 6.33 Å and all at 8.29 Å", "energy_meV_per_magnetic_atom": -0.3}, {"order": "spins opposed in all of the Pu–Pu pairs at 6.16 Å, none at 6.33 Å and none at 8.29 Å", "energy_meV_per_magnetic_atom": -0.3}, {"order": "parallel spins", "energy_meV_per_magnetic_atom": 0}]}, "structure": {"cell": {"a": 6.165, "b": 8.294, "c": 6.328, "beta": 92.69}, "sites": [["Na", "2i", 0, 0.2482, 0], ["Tl", "1g", 0.5, 0, 0.5], ["Pu", "1h", 0.5, 0.5, 0.5], ["Cl", "2m", 0.2562, 0, 0.1727], ["Cl", "2n", 0.2396, 0.5, 0.1548], ["Cl", "4o", 0.267, 0.2428, 0.654]], "relaxed_in": "r²SCAN+rVV10", "starting_structure": "a calculated one from the Alexandria database"}, "ground_state": {"method": "r²SCAN+rVV10", "program": "dft", "energy_above_hull_meV_per_atom": 50}, "notes_on_the_results": {"notes": ["By their coarse meshes of k-points, the list's energies can be several meV off.", "The lowest orders that were compared lie within 1 meV per magnetic atom of each other, so in this method the crystal would order only below about 10 K, if at all, unless other pairs of spins couple more strongly.", "The crystal's relaxation moved far from the starting structure.", "The magnetic order is undecided, since the lowest states are too close to rank with confidence. One of them has a net moment of 5.0 μB per formula unit, and the values are for another. Spins are opposed in all of the Pu–Pu pairs at 6.16 Å and in none at 6.33 Å. The spins form alternating (110) layers, 4.9 Å apart. With its spins parallel, the net moment is 5.00 μB per formula unit, which counts the spin outside the spheres too.", "This is the lowest state found from 12 collinear starts. The list's distances and energies, per Pu, are from rougher runs with fewer k-points, on the structure relaxed from parallel spins. With the full k-points, and relaxed only where that promised a gain, this state lies 0.5 meV per Pu below parallel spins. Relaxing this order promised next to no gain, so its structure is the one to which the parallel start relaxed. The list leaves out further states, from −0.2 up."]}}